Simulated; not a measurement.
{"formula": "K2UBr4Cl2", "space_group": "C2/m", "property": "band gap", "method": {"name": "HSE06, without phonons or spin–orbit coupling", "program": "dft", "known_error": "We have no test on such magnets, and in our tests on four magnetic dioxides of actinides HSE06 missed the measured gap by 0.3 eV on average."}, "notes": ["The least direct gap is taken within one spin.", "Spin–orbit coupling, which is left out, splits a partly filled f shell, and may change this gap markedly.", "Coordinates of k are in the reciprocal axes of the conventional cell.", "The remaining notes are on the crystal's structure and ground state.", "The ground state's moments on uranium are the spins alone, without the orbital moments that spin–orbit coupling brings. The real moments on uranium, and their order, may be quite different, or they may vanish.", "r²SCAN+U can choose the wrong magnetic order, or give one to a crystal that really has none."], "caution": "The crystal's structure or ground state is in some doubt; see the notes after the results.", "values": {"band_gap_eV": 3.04, "gap_type": "indirect, but nearly direct", "valence_top_at": "zone-boundary point k = (1, 0, −0.5)", "conduction_bottom_at": "zone-boundary point k = (1, 0, 0)", "least_direct_gap_eV": 3.07, "least_direct_gap_at": "zone-boundary point k = (1, 0, −0.5)", "band_gap_with_spin_orbit_eV": null, "sizes_of_the_largest_moments_within_atomic_spheres_μB": {"U": 1.88}}, "structure": {"cell": {"a": 12.861, "b": 7.704, "c": 7.764, "beta": 124.96}, "sites": [["K", "4i", 0.2395, 0, 0.7324], ["U", "2a", 0, 0, 0], ["Br", "8j", 0.0504, 0.2518, 0.2983], ["Cl", "4i", 0.2393, 0, 0.1397]], "relaxed_in": "r²SCAN+U (U = 1 eV on uranium)", "starting_structure": "a calculated one from the Alexandria database"}, "ground_state": {"method": "r²SCAN+U", "program": "dft", "energy_above_hull_meV_per_atom": 16, "band_gap_eV": 1.77, "band_gap_with_spin_orbit_eV": 1.6, "magnetic_order": "ferromagnetic", "kind_of_order_is_decided_in_this_method": false}, "notes_on_the_results": {"notes": ["Both edges belong to the majority spin.", "HSE06 with spin–orbit coupling isn't set up here for magnets. The change that the coupling makes in r²SCAN+U would leave a gap of 2.87 eV, but what it does to this partly filled shell there needn't hold in HSE06.", "The remaining notes are on the crystal's structure and ground state.", "The magnetic order is undecided, since the lowest states are too close to rank with confidence. The spins lie 7.5 Å or more apart and hardly couple, so they would be paramagnetic at all but the lowest temperatures.", "The gap depends on the order: in r²SCAN+U and on the same k-points, another state, with opposed spins and no net moment, has a gap that is 0.06 eV wider."]}, "run_times": {"this_property": ["HSE06 single point with band energies, 2 runs (9 atoms, 3×3×3 k-mesh, bands at 8 k-points, spin-polarised): 6.8 to 7.0 min each on 16 vCPUs (Intel Xeon).", "PBEsol+U single point, 2 runs (9 atoms, 2×2×2 k-mesh, spin-polarised): 15 to 18 s each on 4 vCPUs (Intel Xeon).", "PBEsol+U search for the lowest filling of the orbitals (9 atoms, 2×2×2 k-mesh, spin-polarised, light settings): 2.7 min on 4 vCPUs (Intel Xeon).", "Together these used 3.9 vCPU-hours."]}}